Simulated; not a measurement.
{"formula": "Nb6MnRu", "space_group": "I4/mmm", "property": "Bader charges", "method": {"name": "r²SCAN, with Bader's analysis of the density", "program": "our DFT code", "known_error": "In our tests on over 100 crystals, our DFT code's and VASP's mean charges of an element differed by 0.01 e in the median, and by about 0.3 e at most, in perchlorates, where our DFT code's match a calculation with all the electrons."}, "notes": ["Sites are numbered by element in the order of the structure's list, and are given only where an element's atoms differ by 0.05 e or more.", "A Bader charge is not an oxidation state: in a salt it's usually smaller, and in an alloy it also counts how the atoms share the space.", "Our own script averages the atoms' charges, and gives any maximum of the density on a bond between two like atoms of a non-metal or metalloid to those atoms.", "Electrons between the atoms, as in an electride, count as an atom's unless the density has a maximum there.", "The remaining notes are on the crystal's structure and ground state.", "r²SCAN can give a metal moments that are too large, or that the real one lacks, and can choose the wrong order."], "values": {"mean_charges_e": {"Nb": 0.28, "Mn": -0.24, "Ru": -1.44}, "charges_of_unlike_sites_e": {"Nb1": 0.03, "Nb2": 0.41}, "mean_basin_volumes_Å3": {"Nb": 16.6, "Mn": 14.5, "Ru": 20.7}}, "structure": {"cell": {"a": 4.571, "c": 12.876}, "sites": [["Nb", "4e", 0, 0, 0.2468], ["Nb", "8g", 0, 0.5, 0.1219], ["Mn", "2a", 0, 0, 0], ["Ru", "2b", 0, 0, 0.5]], "relaxed_in": "r²SCAN", "starting_structure": "a calculated one from the Alexandria database"}, "ground_state": {"method": "r²SCAN", "program": "our DFT code", "energy_above_hull_meV_per_atom": 55, "magnetic_order": "antiferromagnetic"}, "run_times": {"this_property": ["Our DFT code, r²SCAN single point with Bader charges (16 atoms, 324 k-points, spin-polarised): 39 s on 16 vCPUs (AMD EPYC)."]}}